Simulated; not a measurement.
{"formula": "Zr5Ga2Si", "space_group": "I4/mcm", "property": "magnetic ordering temperature, exchange couplings and magnons", "method": {"name": "r²SCAN linear response, with a classical Monte Carlo", "program": "The DFT code and UppASD 6.0.2"}, "notes": ["The spins are turned slightly, with all the electrons free to relax, and the energy is mapped on E = −Σ J e·e over pairs of unit vectors, so a positive J favours parallel spins.", "The Curie–Weiss temperature is much rougher than an ordering temperature, and can have the wrong sign where couplings compete.", "A coupling's neighbours are the number of such pairs that an atom of its first site has, on average.", "An element's sites are numbered as they come in the structure.", "The remaining notes are on the crystal's structure and ground state.", "r²SCAN can give a metal moments that are too large, or that the real one lacks, and can choose the wrong order."], "caution": "Some of these results are doubtful; see the notes after them.", "structure": {"cell": {"a": 7.138, "c": 12.557}, "sites": [["Zr", "4c", 0, 0, 0], ["Zr", "16l", 0.1689, 0.6689, 0.1515], ["Ga", "8h", 0.3717, 0.8717, 0], ["Si", "4a", 0, 0, 0.25]], "relaxed_in": "r²SCAN", "starting_structure": "a calculated one from the Alexandria database"}, "values": {"curie_temperature_K": 157, "mean_field_temperature_K": 333, "curie_weiss_temperature_K": 317, "model_keeps_the_order": true, "magnon_bandwidth_meV": 579, "mean_spins_with_what_they_induce_μB": {"Zr1": 1.06, "Zr2": 0.6}, "chief_couplings": [{"pair": "Zr2–Zr2", "distance_Å": 2.97, "neighbours": 1, "J_meV": 35.6}, {"pair": "Zr2–Zr2", "distance_Å": 3.41, "neighbours": 1, "J_meV": 0.18}, {"pair": "Zr2–Zr2", "distance_Å": 3.46, "neighbours": 2, "J_meV": -0.8}, {"pair": "Zr2–Zr2", "distance_Å": 3.75, "neighbours": 4, "J_meV": -4.2}, {"pair": "Zr2–Zr2", "distance_Å": 3.8, "neighbours": 1, "J_meV": -1.9}, {"pair": "Zr2–Zr2", "distance_Å": 5.34, "neighbours": 2, "J_meV": 5.1}, {"pair": "Zr2–Zr2", "distance_Å": 5.34, "neighbours": 4, "J_meV": 0.3}, {"pair": "Zr1–Zr2", "distance_Å": 3.26, "neighbours": 8, "J_meV": 19.1}, {"pair": "Zr1–Zr2", "distance_Å": 5.12, "neighbours": 8, "J_meV": 3.0}, {"pair": "Zr1–Zr2", "distance_Å": 5.28, "neighbours": 8, "J_meV": 2.5}, {"pair": "Zr1–Zr1", "distance_Å": 5.05, "neighbours": 4, "J_meV": -7.0}]}, "ground_state": {"method": "r²SCAN", "program": "dft", "energy_above_hull_meV_per_atom": 77, "magnetic_order": "ferromagnetic"}, "notes_on_the_results": {"notes": ["In this calculation it is a metal.", "All of one atom's couplings add up to: Zr1 +126, Zr2 +73.0 meV. The model fades them out between 12 and 24 Å, and each sum is of the faded ones, though the chief couplings are given whole. Couplings that aren't listed change these sums markedly.", "In the model this order is stable against every small turn, so no spiral, canting or other order lies lower.", "Moments this small change their size as they turn, which the model leaves out, so the temperatures may be wrong by a factor of two or more. Couplings that oppose this order cancel 46% of those that favour it. The Monte Carlo's figure is sensitive to errors in that share.", "The magnons are from linear spin-wave theory without anisotropy, and the stiffness D of ħω = Dq² is 254 meV Å², the geometric mean of three principal values that run from 160 to 620. That is an exchange stiffness A of 2.2 pJ/m. But the long waves depend too much on distant couplings for that to be given as a value. The higher magnons would be broadened by the electrons' spin flips. The model holds these small moments at a fixed size, so its magnons may be far off.", "The response is on a k-mesh of 343 points, with a smearing of 0.1 eV.", "A metal's distant couplings converge slowly. In our test on 142 metals of up to 16 atoms, by the force theorem, a k-mesh 1.5 times as fine, with the couplings faded out by 36 Å, changed the mean-field temperature by a median 1%. It changed those stiffnesses and magnon speeds that we would give as values by a median 3%, and one in ten by over 14%, and it reversed the order's stability against small turns in 9 of the metals."]}, "run_times": {"this_property": ["r²SCAN single point (16 atoms, 75 k-points, spin-polarised, light settings): 19 s on 4 vCPUs (Intel Xeon).", "r²SCAN single point with exchange couplings (16 atoms, 7×7×7 k-mesh, spin-polarised): 11 min on 16 vCPUs (Intel Xeon).", "UppASD, classical Heisenberg Monte Carlo temperature scan with the model's ground state and spin waves (10 spins and 9,058 couplings per cell, supercells of some thousands of spins): 5.8 min on 4 vCPUs (Intel Xeon).", "Together these used 3.4 vCPU-hours."]}}